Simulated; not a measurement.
{"material": "amorphous SiO₂/largely crystalline HfO₂ with an oxide layer of 75% Sc and 25% Y", "family": "dipole layers between amorphous silica and largely crystalline hafnia", "design": {"dopant": "Y", "codopant": "Sc", "share": 75}, "added_cations_1e14_per_cm2": {"Sc": 5.44, "Y": 1.81}, "method": "Learned potentials made this structure. NEP89 quenched the two films, and PET-MAD relaxed them, and then, with every mass set to 25 u, melted the middle of the stack at 5000 K, held it at 3200 K for 4.5 ps, cooled it to 1400 K in 9 ps and then to 100 K, and relaxed it. r²SCAN at 500 eV (PAW, Γ point, dipole correction) then relaxed it for up to 12 steps, towards 0.12 eV/Å. Atoms tagged 0 stayed where the potentials put them, and those tagged 2 moved as one body. The undoped stacks' and crystalline oxides' values were calculated beforehand in the DFT code, with the same PAW files. A threshold shift is the vacuum step of a blank, which is the same stack with a layer of HfO₂, less this stack's.", "check_against_measurements": "This method missed its check: for six elements, differences between mean shifts were 0.32 V off, where 0.25 was allowed and predicting no change gives 0.44. That supports a large change's direction, and not its size. The other quantities are unchecked. Measured with Sc alone, in other stacks: −0.05 V for a whole film of its oxide, with fixed charge taken out (Adachi et al., ECS Transactions 11(4), 157, 2007). Measured with Y alone, in other stacks: −0.14 V for 0.1 nm of its oxide, and −0.22 V for 0.7 nm (Zheng et al., IEEE Transactions on Electron Devices, 2022).", "limits": "There is no silicon channel, gate metal or fixed charge, and the layer was put at the interface by hand. The potentials have no explicit long-range electrostatics. PET-MAD's energies favour large dipoles more than r²SCAN's do, so it probably exaggerates differences between layers. The slab's free faces can set its gap. The melt's height is fixed by an assumed volume for each oxide, which the added thickness mostly repeats.", "note": "This is one small glass. Its step scatters from glass to glass by 0.6 to 1.2 V, depending on the layer, so only the mean of many is a prediction. A state's shares are as the DFT code divides it among the atoms, and another division would give other shares.", "zero_of_the_shifts": "The blank only adds HfO₂ to HfO₂, which should shift nothing, yet its vacuum step lies 0.26 ± 0.05 V from that of the stack with no layer, for an unknown cause. So the zero of these shifts is unsure by about that much, and those from the blank were mostly more negative than the measured ones. This layer's mean shift is negative from the blank and positive from the stack with no layer, so the calculation doesn't show which way it moves a threshold.", "threshold_shift_of_all_cells_V": {"mean": -0.136, "standard_error": 0.066, "cells": 128, "mean_from_the_stack_with_no_layer": 0.129}, "r2SCAN": {"vacuum_step_hafnia_less_silica_eV": -1.35, "slab_gap_eV": 3.891, "highest_filled_state_shares": {"Si": 0.0, "O": 0.94, "Hf": 0.06, "Sc": 0.0, "Y": 0.0}, "lowest_empty_state_shares": {"Si": 0.01, "O": 0.4, "Hf": 0.43, "Sc": 0.16, "Y": 0.0}, "threshold_shift_V": -0.955, "largest_force_left_eV_per_angstrom": 0.094, "dopants": {"Sc": {"effective_coordination_number": 4.74, "oxygen_bond_angstrom": 2.081, "share_of_its_oxygens_on_Si": 0.61, "share_of_its_oxygens_on_Hf": 0.48}, "Y": {"effective_coordination_number": 4.33, "oxygen_bond_angstrom": 2.223, "share_of_its_oxygens_on_Si": 0.78, "share_of_its_oxygens_on_Hf": 0.33}}, "Si_O_Si_bridges": 38, "oxygens_on_one_Si": 20, "O_O_bonds": 0}, "structure_from_the_learned_potentials": {"cell_angstrom": [10.5, 10.5, 29.0], "elements": "Si O Si Si Si O O Si O O Si O O O O O Si O Si O O O O Si O Si Si O O O O Si O O O Si Si Si O O O Si Si Si Si O Si O O O O O O Si O O Si O O O O O O O O O Si O O Si O O Hf Hf O O O O Hf O Hf O O O O O O O Hf O O O O Hf Hf O O O Hf Hf O O Hf Hf O O O Hf O O O O O O O Hf Hf O Hf O O O O O O O O Hf O Hf O Hf Hf O O Hf O Hf O Hf O Hf Hf O O O Sc Sc O O Sc Y O O O O O Sc Sc Sc O O Y O", "tags": "00010100000110000111010101100011010000111011011010101100001101001110101121222121112211121121222212212221221122112221221111221112121121122122111111111111111111111111", "positions_angstrom": [[4.517, 4.554, 6.242], [3.075, 4.313, 6.936], [4.161, 9.939, 6.259], [8.55, 6.928, 12.032], [8.043, 7.101, 6.325], [4.524, 0.484, 10.21], [4.951, 3.144, 5.586], [3.866, 0.668, 8.74], [1.1, 3.578, 8.602], [8.564, 9.489, 8.691], [5.426, 1.963, 6.603], [6.991, 9.954, 10.703], [0.983, 3.045, 14.901], [9.339, 2.092, 8.33], [1.422, 2.11, 6.495], [8.844, 5.83, 5.728], [1.598, 0.598, 7.076], [5.13, 8.707, 14.583], [3.332, 5.147, 11.969], [10.084, 6.927, 12.558], [9.036, 8.365, 6.387], [4.825, 5.862, 12.258], [6.899, 2.22, 7.168], [5.049, 7.632, 15.792], [2.257, 0.732, 8.554], [4.695, 6.765, 10.86], [8.462, 9.316, 10.293], [7.51, 6.721, 7.822], [4.508, 1.939, 7.957], [8.569, 0.456, 6.434], [3.352, 0.141, 16.035], [0.312, 10.394, 12.233], [5.689, 4.797, 7.349], [9.977, 5.179, 15.241], [2.621, 10.382, 6.04], [6.006, 6.187, 8.121], [9.541, 4.578, 6.444], [8.461, 1.982, 6.949], [1.39, 8.221, 14.638], [5.691, 6.218, 9.707], [9.704, 10.006, 11.077], [9.264, 9.726, 7.223], [9.927, 3.624, 14.678], [3.706, 9.73, 17.393], [1.624, 3.633, 7.049], [2.11, 5.194, 13.045], [5.428, 9.904, 11.108], [5.227, 0.574, 5.788], [7.546, 7.65, 13.072], [0.638, 4.596, 6.185], [9.842, 3.8, 13.044], [5.017, 7.252, 7.4], [0.567, 1.488, 12.156], [0.013, 9.039, 14.935], [9.304, 4.631, 8.078], [4.519, 5.859, 5.251], [5.155, 7.275, 5.774], [0.322, 10.137, 7.268], [4.823, 8.38, 11.054], [8.44, 7.737, 10.622], [6.736, 7.377, 5.39], [2.295, 9.93, 18.221], [4.384, 8.617, 5.353], [4.37, 9.854, 7.899], [1.761, 9.694, 12.287], [9.744, 3.616, 10.523], [8.723, 3.861, 11.784], [8.979, 3.137, 5.927], [9.312, 7.942, 15.212], [10.008, 3.449, 8.962], [3.481, 3.531, 11.754], [7.493, 2.852, 11.839], [3.65, 2.939, 22.229], [1.91, 6.523, 19.558], [8.893, 1.528, 21.743], [3.652, 1.567, 23.703], [1.903, 4.057, 21.926], [3.685, 7.795, 19.984], [0.151, 2.943, 22.224], [1.779, 2.208, 17.866], [5.397, 1.151, 19.635], [1.901, 4.828, 18.161], [5.398, 1.529, 21.743], [3.648, 6.827, 23.674], [3.651, 5.324, 19.926], [8.918, 7.727, 17.942], [3.704, 3.466, 16.354], [1.905, 9.314, 21.915], [5.283, 6.58, 19.669], [3.747, 0.194, 20.16], [7.15, 4.388, 23.747], [7.277, 2.664, 20.09], [3.647, 4.385, 23.749], [0.154, 8.197, 22.195], [5.398, 5.535, 23.312], [8.899, 4.054, 21.932], [8.99, 10.296, 18.146], [3.656, 9.623, 23.733], [8.903, 0.273, 23.32], [0.287, 9.085, 18.295], [5.398, 4.055, 21.937], [0.152, 4.387, 23.742], [7.153, 8.194, 22.199], [7.175, 3.921, 18.407], [0.15, 6.827, 23.667], [5.396, 6.782, 21.721], [7.127, 0.134, 19.672], [8.909, 6.555, 19.62], [5.408, 9.312, 21.918], [1.903, 6.787, 21.716], [0.284, 0.103, 19.755], [7.23, 4.683, 16.371], [7.148, 1.569, 23.704], [0.155, 9.625, 23.733], [0.152, 1.568, 23.694], [8.914, 1.194, 19.676], [3.654, 8.195, 22.196], [7.148, 6.827, 23.675], [0.177, 3.88, 18.556], [5.272, 5.213, 17.991], [9.063, 5.096, 18.044], [4.584, 6.195, 15.267], [8.894, 6.784, 21.717], [7.157, 9.624, 23.738], [8.942, 2.544, 15.26], [3.563, 2.662, 20.026], [0.069, 7.95, 20.075], [1.902, 5.535, 23.305], [2.915, 1.612, 13.908], [7.148, 2.941, 22.23], [0.149, 2.645, 20.093], [5.374, 4.465, 15.684], [8.9, 5.535, 23.308], [5.513, 2.657, 18.182], [6.98, 7.905, 19.808], [5.405, 0.273, 23.322], [1.906, 1.531, 21.741], [3.706, 3.913, 18.483], [8.903, 9.312, 21.916], [1.906, 0.273, 23.319], [5.14, 10.218, 18.018], [2.071, 1.055, 19.687], [2.49, 2.018, 15.882], [8.936, 2.476, 18.039], [6.649, 7.601, 16.308], [4.045, 8.179, 16.956], [8.578, 6.318, 16.389], [7.24, 9.266, 18.088], [7.156, 5.378, 19.771], [8.148, 5.377, 11.74], [0.718, 6.41, 13.946], [3.323, 9.896, 13.748], [5.189, 0.114, 12.555], [10.033, 10.0, 13.69], [7.504, 10.242, 16.017], [1.335, 7.455, 17.922], [0.154, 10.051, 16.225], [7.272, 8.807, 14.621], [8.982, 0.919, 16.389], [1.703, 2.848, 12.835], [3.155, 6.163, 10.651], [0.144, 5.376, 19.93], [5.452, 2.438, 12.334], [5.53, 3.381, 14.144]]}, "structure_after_r2SCAN": {"cell_angstrom": [10.5, 10.5, 29.0], "elements": "Si O Si Si Si O O Si O O Si O O O O O Si O Si O O O O Si O Si Si O O O O Si O O O Si Si Si O O O Si Si Si Si O Si O O O O O O Si O O Si O O O O O O O O O Si O O Si O O Hf Hf O O O O Hf O Hf O O O O O O O Hf O O O O Hf Hf O O O Hf Hf O O Hf Hf O O O Hf O O O O O O O Hf Hf O Hf O O O O O O O O Hf O Hf O Hf Hf O O Hf O Hf O Hf O Hf Hf O O O Sc Sc O O Sc Y O O O O O Sc Sc Sc O O Y O", "tags": "00010100000110000111010101100011010000111011011010101100001101001110101121222121112211121121222212212221221122112221221111221112121121122122111111111111111111111111", "positions_angstrom": [[4.517, 4.554, 6.242], [3.075, 4.313, 6.936], [4.161, 9.939, 6.259], [8.474, 6.873, 11.976], [8.043, 7.101, 6.325], [4.511, 0.483, 10.213], [4.951, 3.144, 5.586], [3.866, 0.668, 8.74], [1.1, 3.578, 8.602], [8.564, 9.489, 8.691], [5.426, 1.963, 6.603], [6.942, 9.884, 10.669], [0.899, 2.982, 14.82], [9.339, 2.092, 8.33], [1.422, 2.11, 6.495], [8.844, 5.83, 5.728], [1.598, 0.598, 7.076], [5.031, 8.622, 14.5], [3.26, 5.111, 11.884], [10.001, 6.875, 12.506], [9.036, 8.365, 6.387], [4.734, 5.842, 12.216], [6.899, 2.22, 7.168], [4.956, 7.544, 15.702], [2.257, 0.732, 8.554], [4.636, 6.738, 10.818], [8.418, 9.257, 10.271], [7.51, 6.721, 7.822], [4.508, 1.939, 7.957], [8.569, 0.456, 6.434], [3.251, 0.054, 15.932], [0.262, 10.358, 12.176], [5.689, 4.797, 7.349], [9.907, 5.122, 15.175], [2.621, 10.382, 6.04], [6.006, 6.187, 8.121], [9.541, 4.578, 6.444], [8.461, 1.982, 6.949], [1.303, 8.162, 14.555], [5.683, 6.208, 9.702], [9.639, 9.946, 11.062], [9.264, 9.726, 7.223], [9.852, 3.569, 14.615], [3.607, 9.647, 17.287], [1.624, 3.633, 7.049], [2.026, 5.154, 12.943], [5.39, 9.855, 11.088], [5.227, 0.574, 5.788], [7.453, 7.608, 12.986], [0.638, 4.596, 6.185], [9.759, 3.744, 12.992], [5.017, 7.252, 7.4], [0.509, 1.451, 12.059], [-0.07, 8.985, 14.852], [9.304, 4.631, 8.078], [4.519, 5.859, 5.251], [5.155, 7.275, 5.774], [0.322, 10.137, 7.268], [4.734, 8.356, 11.012], [8.391, 7.674, 10.561], [6.736, 7.377, 5.39], [2.204, 9.864, 18.116], [4.384, 8.617, 5.353], [4.37, 9.854, 7.899], [1.703, 9.646, 12.212], [9.708, 3.619, 10.508], [8.648, 3.817, 11.741], [8.979, 3.137, 5.927], [9.218, 7.903, 15.109], [10.008, 3.449, 8.962], [3.424, 3.498, 11.67], [7.428, 2.793, 11.761], [3.549, 2.876, 22.109], [1.815, 6.451, 19.442], [8.792, 1.465, 21.624], [3.551, 1.503, 23.584], [1.802, 3.993, 21.807], [3.584, 7.728, 19.865], [0.05, 2.879, 22.105], [1.67, 2.137, 17.75], [5.292, 1.087, 19.516], [1.801, 4.767, 18.059], [5.298, 1.465, 21.623], [3.547, 6.763, 23.554], [3.565, 5.251, 19.822], [8.824, 7.671, 17.827], [3.596, 3.387, 16.244], [1.804, 9.25, 21.795], [5.181, 6.518, 19.551], [3.654, 0.127, 20.054], [7.05, 4.324, 23.628], [7.18, 2.601, 19.973], [3.546, 4.321, 23.63], [0.053, 8.133, 22.076], [5.298, 5.471, 23.193], [8.798, 3.99, 21.813], [8.892, 10.241, 18.038], [3.556, 9.559, 23.614], [8.802, 0.209, 23.201], [0.192, 9.027, 18.196], [5.298, 3.991, 21.817], [0.052, 4.324, 23.622], [7.052, 8.13, 22.08], [7.087, 3.86, 18.302], [0.049, 6.763, 23.547], [5.295, 6.718, 21.601], [7.025, 0.072, 19.557], [8.809, 6.497, 19.505], [5.307, 9.248, 21.798], [1.802, 6.723, 21.597], [0.185, 0.039, 19.652], [7.138, 4.643, 16.263], [7.047, 1.505, 23.585], [0.054, 9.561, 23.614], [0.052, 1.504, 23.574], [8.819, 1.134, 19.562], [3.554, 8.131, 22.077], [7.047, 6.764, 23.556], [0.073, 3.824, 18.453], [5.167, 5.15, 17.873], [8.958, 5.041, 17.949], [4.498, 6.106, 15.176], [8.794, 6.72, 21.598], [7.056, 9.56, 23.619], [8.849, 2.504, 15.188], [3.468, 2.59, 19.899], [-0.037, 7.884, 19.958], [1.801, 5.471, 23.186], [2.84, 1.558, 13.815], [7.047, 2.877, 22.11], [0.047, 2.581, 19.978], [5.282, 4.376, 15.603], [8.799, 5.471, 23.188], [5.423, 2.602, 18.054], [6.892, 7.839, 19.685], [5.305, 0.209, 23.202], [1.806, 1.467, 21.622], [3.608, 3.855, 18.368], [8.802, 9.248, 21.796], [1.805, 0.209, 23.199], [5.037, 10.156, 17.898], [1.977, 0.983, 19.576], [2.39, 1.938, 15.793], [8.841, 2.417, 17.931], [6.551, 7.542, 16.216], [3.945, 8.091, 16.862], [8.476, 6.262, 16.288], [7.148, 9.209, 17.983], [7.053, 5.316, 19.658], [8.052, 5.323, 11.722], [0.642, 6.35, 13.887], [3.256, 9.837, 13.672], [5.168, 0.048, 12.541], [9.995, 9.993, 13.636], [7.423, 10.197, 15.903], [1.249, 7.397, 17.818], [0.075, 9.985, 16.148], [7.16, 8.762, 14.531], [8.906, 0.861, 16.29], [1.644, 2.806, 12.755], [3.113, 6.119, 10.557], [0.044, 5.31, 19.826], [5.385, 2.368, 12.25], [5.463, 3.296, 14.062]]}, "run_times": ["melt and quench of 2 cells with the learned potential PET-MAD, 64 runs (164 atoms): 3,015 to 5,520 s each on 4 vCPUs (AMD EPYC, Intel Xeon).", "r²SCAN relaxation, 128 runs (164 atoms): 101 to 997 s each on 16 vCPUs (AMD EPYC, Intel Xeon).", "HSE06 single point, 4 runs (164 atoms): 421 to 898 s each on 16 vCPUs (AMD EPYC, Intel Xeon)."]}